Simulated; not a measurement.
{"formula": "Mg2Ag2Zn5Al", "space_group": "P4/mbm", "property": "electric field gradients and quadrupole couplings", "method": {"name": "r²SCAN", "program": "dft", "known_error": "In our tests on 74 crystals, 83 quadrupole couplings of various elements lay typically 10% from the measured ones, and within 25% four times in five, though small ones can be far off."}, "notes": ["The gradients are for atoms at rest. Vzz is the tensor's principal value of largest size. A coupling is the size of eQVzz/h, for the isotope's tabulated quadrupole moment Q (Stone, IAEA, INDC(NDS)-0833, 2021). A site's number counts its element's sites in the structure's order."], "caution": "Some of these results are doubtful; see the notes after them.", "structure": {"cell": {"a": 9.002, "c": 4.151}, "sites": [["Mg", "4g", 0.1792, 0.6792, 0], ["Ag", "4g", 0.3824, 0.8824, 0], ["Zn", "2c", 0, 0.5, 0.5], ["Zn", "8j", 0.0652, 0.1965, 0.5], ["Al", "2a", 0, 0, 0]], "relaxed_in": "r²SCAN", "starting_structure": "a calculated one from the Alexandria database"}, "values": {"sites": {"Mg": {"Vzz_1e21_V_per_m2": -1.98, "asymmetry": 0.18, "isotope": "25Mg", "quadrupole_coupling_size_MHz": 9.52, "highest_NQR_line_MHz": 2.84}, "Ag": {"Vzz_1e21_V_per_m2": 5.06, "asymmetry": 0.91}, "Zn1": {"Vzz_1e21_V_per_m2": 5.36, "asymmetry": 0.76, "isotope": "67Zn", "quadrupole_coupling_size_MHz": 15.8, "highest_NQR_line_MHz": 4.35}, "Zn2": {"Vzz_1e21_V_per_m2": 0.69, "asymmetry": 0.47, "isotope": "67Zn", "quadrupole_coupling_size_MHz": 2.03, "highest_NQR_line_MHz": 0.585}, "Al": {"Vzz_1e21_V_per_m2": -1.79, "asymmetry": 0.0, "Vzz_axis": "along c", "isotope": "27Al", "quadrupole_coupling_size_MHz": 6.36, "highest_NQR_line_MHz": 1.91}}}, "ground_state": {"method": "r²SCAN", "program": "dft", "energy_above_hull_meV_per_atom": 111, "magnetic_order": "none"}, "notes_on_the_results": {"notes": ["By Löwdin's projections, Al's p orbital along the axis of Vzz holds 1.14 electrons, and the two across it 1.06 each on average. These counts move charge from anions to cations, so they compare only between sites with like neighbours, and to about 0.03 electron. In our tests an imbalance of under 0.2 electron followed the gradient poorly.", "At Mg, Ag, Zn1 and Zn2, a coarser mesh of k-points may change the gradient by up to a quarter, or by 0.04 × 10²¹ V/m² where it is small.", "Where the asymmetry is near 1, Vzz's sign and axis say little."]}, "run_times": {"this_property": ["r²SCAN single point with electric field gradients, 2 runs (20 atoms): 8 s (256 k-points) and 11 s (550 k-points) on 16 vCPUs (AMD EPYC).", "r²SCAN single point (20 atoms, 256 k-points): 11 s on 16 vCPUs (AMD EPYC).", "Together these used 8.0 vCPU-minutes."]}}